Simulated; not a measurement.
{"property": "how strain changes a point defect's energies", "host": "bcc Mo", "formula": "Mo", "defect": "Zn on a site of Mo", "symbol": "Zn_Mo", "method": "Plane-wave PAW DFT, in a supercell of 128 sites with 6×6×6 k-points, Methfessel–Paxton smearing of 0.2 eV and the defect's own symmetry, at 0 K and without vibrations, dispersion or spin–orbit coupling. It started on that site and was rattled and relaxed, and no other site was searched. PBEsol relaxed the atoms to 0.005 eV/Å without strain, and to 0.01 at each strain of the series. r²SCAN and RPBE each moved the atoms again, without strain. Each method has its own lattice and elastic constants, and its cutoff's middle is 390 eV in PBEsol, 450 eV in r²SCAN and 390 eV in RPBE. Each relaxed cell was searched for lower electronic states of that symmetry. A strained one starts from the unstrained structure and magnetic order, so another form may come lower under strain. Dipoles come from the stress less the perfect supercell's, averaged over the defect's own symmetry.", "known_error": "On about 4×4×4 k-points the main method (PBEsol, or RPBE in Fe, Co and Ni) missed 63 measured volumes of solutes and vacancies in elemental metals by just over 25% of their mean size on average, with every clear sign right, which narrowly fails a mark that was set beforehand. It was worst in iron and for both vacancies that were checked, whose contractions came out about twice the measured ones. No compound was checked. The series' departures from straight lines depend on the k-mesh, and are unsure.", "definitions": "Strain and stress are positive in tension. The conventional cell's a lies along x and its b in the plane of x and y, and tensors are listed as xx, yy, zz, yz, xz and xy. The elastic dipole is minus the formation energy's slope in the strain, with the atoms' chemical potentials fixed. The relaxation volume is that energy's slope in the pressure, where 1 Å³ is 6.24 meV/GPa. It's the crystal's change of volume at a fixed number of sites. An atom's listed neighbours are only its nearest, and may leave out bonds that are over about a tenth longer. Under biaxial strain the crystal is a film on the named plane with a free face, and under uniaxial stress a bar along the named direction with free sides, both by linear elasticity.", "notes": [], "host_crystal": {"space_group": "Im-3m", "a_b_c_Å": {"PBEsol": [3.13, 3.13, 3.13], "r²SCAN": [3.151, 3.151, 3.151], "RPBE": [3.175, 3.175, 3.175]}, "volume_per_atom_Å3": {"PBEsol": 15.33, "r²SCAN": 15.64, "RPBE": 16.0}, "bulk_modulus_GPa": {"PBEsol": 280, "r²SCAN": 272, "RPBE": 249}, "elastic_constants_in_PBEsol_GPa": {"C11": 498, "C12": 171, "C44": 106}}, "structure_in_PBEsol": {"point_group_within_0.04_Å": "m-3m", "in_words": "One Zn has 8 Mo at 2.74 Å, and lies on a site of Mo, which in the perfect crystal has 8 neighbours at a mean 2.71 Å.", "nearest_atoms_Å": ["Zn 0.00 0.00 0.00", "Mo 1.58 1.58 -1.58", "Mo -1.58 -1.58 1.58", "Mo -1.58 -1.58 -1.58", "Mo -1.58 1.58 -1.58", "Mo 1.58 1.58 1.58", "Mo 1.58 -1.58 -1.58", "Mo 1.58 -1.58 1.58", "Mo -1.58 1.58 1.58"]}, "Bader_charges_and_volumes_in_PBEsol": "Zn -0.13 e and 12.8 Å³", "elastic_dipole_eV": {"PBEsol": [-3.0, -3.0, -3.0, 0.0, 0.0, 0.0], "r²SCAN": [-3.0, -3.0, -3.0, 0.0, 0.0, 0.0], "RPBE": [-2.0, -2.0, -2.0, 0.0, 0.0, 0.0]}, "relaxation_volume_Å3": {"PBEsol": -1.7, "r²SCAN": -1.8, "RPBE": -1.3}, "slopes_of_the_formation_energy": {"meV_per_%_of_biaxial_strain": {"(1 1 0)": {"PBEsol": 32, "r²SCAN": 34, "RPBE": 22}}, "meV_per_%_of_strain_under_uniaxial_stress": {"[1 0 0]": {"PBEsol": 14, "r²SCAN": 16, "RPBE": 10}}}, "agreement_of_the_methods": "Each of the defect's volumes and slopes has 3 methods. Of the 3 that aren't close to zero, they agree on every sign, and their range is a median 35% of the largest size.", "series_in_PBEsol": {"hydrostatic_pressure": {"volume_change_%": [-1.5, 0.0, 1.5], "pressure_GPa": [4.34, 0.0, -4.06], "defect": {"change_in_formation_energy_meV": [-48, 0, 41], "mean_distance_from_Zn_to_its_8_nearest_Mo_Å": [2.725, 2.74, 2.756]}}, "biaxial_strain_on_(1 1 0)": {"strain_%": [-2.0, -1.0, 0.0, 1.0, 2.0], "stress_GPa": [-10.17, -4.84, 0.0, 4.36, 8.28], "volume_change_per_unit_strain": 1.09, "defect": {"change_in_formation_energy_meV": [-83, -36, 0, 29, 48], "mean_distance_from_Zn_to_its_8_nearest_Mo_Å": [2.717, 2.729, 2.74, 2.752, 2.763]}}, "uniaxial_stress_along_[1 0 0]": {"strain_%": [-1.0, 0.0, 1.0], "stress_GPa": [-4.2, 0.0, 4.0], "volume_change_per_unit_strain": 0.49, "defect": {"change_in_formation_energy_meV": [-21, 0, 8], "mean_distance_from_Zn_to_its_8_nearest_Mo_Å": [2.735, 2.74, 2.745]}}}, "run_times": ["PBEsol relaxation, in the DFT code (128 atoms): 49 s on 32 vCPUs (AMD EPYC).", "PBEsol relaxation and search for lower states of the perfect supercell, in the DFT code (128 atoms): 113 s on 32 vCPUs (AMD EPYC).", "PBEsol relaxation and search for lower states, in the DFT code (128 atoms): 617 s on 32 vCPUs (AMD EPYC).", "PBEsol relaxations and searches for lower states under strain of the perfect supercell, in the DFT code, 3 runs (128 atoms): 189 to 1,262 s each on 32 vCPUs (AMD EPYC).", "PBEsol relaxations and searches for lower states under strain, in the DFT code, 3 runs (128 atoms): 869 to 1,924 s each on 32 vCPUs (AMD EPYC).", "r²SCAN relaxation and search for lower states of the perfect supercell, in the DFT code (128 atoms): 97 s on 32 vCPUs (AMD EPYC).", "r²SCAN relaxation and search for lower states, in the DFT code (128 atoms): 370 s on 32 vCPUs (AMD EPYC).", "RPBE relaxation and search for lower states of the perfect supercell, in the DFT code (128 atoms): 63 s on 32 vCPUs (AMD EPYC).", "RPBE relaxation and search for lower states, in the DFT code (128 atoms): 216 s on 32 vCPUs (AMD EPYC)."]}